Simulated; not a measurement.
{"film": "amorphous In–Ga oxide (In:Ga = 1:5)", "defect": "one added H", "method": "Plane-wave PAW DFT in VASP 6.6.1, with the potentials In_d, Ga_d_GW, Zn, O and H, at 450 eV, in a periodic amorphous cell of about 72 metal atoms, made self-consistent at the one k-point (¼, ¼, ¼). Each run begins with a rough one in PBEsol, which in a charged cell gives a BRMIX warning, as it starts from neutral atoms. Every run is a single point at a structure that r²SCAN relaxed in our DFT code, in a cell that a learned potential had quenched. A defect's structure is a minimum from a search about one site. It needn't be the lowest there, nor its charge the stable one. The cell has one defect for about 100 O, and a uniform background cancels any charge. Its O are matched to the perfect film's by the least movement, which also names any vacant site, and a distance from the defect is from the nearest of that site and its H. r²SCAN and LAK are meta-GGAs, and HSE06 is a screened hybrid. A shift is a core electron's binding energy, as XPS sees it, less its element's mean in the perfect cell. An initial-state shift has no hole, and is that of the depth of r²SCAN's 1s level, for the metals too. A shift with the hole comes from the cost in total energy of taking an electron from one atom's O 1s, In 3d, Ga 2p or Zn 2p shell and out of the cell, while the valence electrons relax, without spin, and the atoms and the other core electrons are held. That cost less the 1s level's depth is set against its mean over eight O, or two atoms of that metal, drawn at random from the perfect cell, and the difference is added to the initial-state shift. A defect's cell is aligned with the perfect one on the levels of the half of the atoms that lie furthest from the defect. The atoms described are any hydroxyl's O, the nearest metal to any H on metal and, where electrons are trapped, the nearby metal or pair of metals whose spheres gain most s electrons in r²SCAN. Beside an H, those must also match the metals that hold the electrons in our DFT code. If that leaves no O or no metal, the most changed one is added, which is that within 4 Å whose 1s level the defect moves most, up or down. In, Ga and Zn count as bonded to O within 2.65, 2.35 and 2.5 Å, and to H within 2.45, 2.2 and 2.25, and H to O within 1.3.", "film's_making": "The film is modelled by 8 cubic, periodic and stoichiometric cells of 180 atoms, with no surface and no hydrogen of their own. A learned potential cooled each from a melt, at 10 K/ps from 1,900 to 700 K, at no pressure. r²SCAN relaxed the cells to zero pressure, though a cube keeps a shear stress of about 1 GPa, and aged them: it put a vacancy (neutral, and +2) or a proton at each O, or a hydride beside each metal atom, relaxed, undid that and relaxed again, and kept any form that was over 0.04 eV lower with no O–O or metal–metal bond. A wider search can still find lower ones. A sputtered or ALD film isn't made so, and its structure may differ.", "known_errors": "An initial-state shift can have the wrong sign beside a defect: in our first 450 or so defects, r²SCAN's hole added 0.4 to 1.0 eV at a hydroxyl, and took 0.3 to 1.0 eV from a metal with trapped electrons, 0.2 ± 0.1 from a hydride's metal and 0.1 ± 0.2 from an O beside a vacancy. Beside a charged defect that was alone, with no free carriers, the shifts would be roughly 0.2 eV higher for each positive charge and lower for each negative one, which can be 100% of them, and that isn't added. The few drawn atoms leave the zero of the shifts with a hole unsure by about 0.04 eV, or 8% of a shift of 0.5 eV. In five defects' cells, a cutoff of 600 eV or four k-points moved r²SCAN's shifts by at most 0.01 eV, or 2% of their mean size. Between gases, such shifts were within about 5% of those of PySCF with all electrons, though each metal had only two or three gases. No larger cell was tried, and no second code has repeated a film.", "lab_check": "Against hydroxyls' measured O 1s shifts in eight crystalline hydroxides and oxyhydroxides, r²SCAN's were 14% (0.16 eV) off on average, mostly too small, which passes our bar of 25%. LAK's and HSE06's were 12% off. In amorphous InGaZnO₄, ZnGa₂O₄ and ZnAl₂O₄, seven separations of O 1s from a metal's line, less the same in that metal's own oxide, were 92% (0.23 eV) off in r²SCAN, which misses that bar, though the sources themselves scatter by 0.1 to 0.3 eV. The shifts of metal–metal bonds in GaSe and InSe had the right sign and were 33% too small, but are too few for a test. No shift at a vacancy or a hydride was checked.", "series": "XPS shifts: added H atoms in amorphous In–Ga oxide (In:Ga = 1:5)", "cell": {"name": "cell 4, site 110", "atoms_with_no_defect": "In12 Ga60 O108", "side_Å": 13.06, "film's_density_g/cm³": 5.5}, "charge": "−1", "hydrogen_is": "H on metal", "atoms_within_4_Å_of_the_defect_or_described_below,_by_their_numbers_in_this_cell,_xyz_in_Å": "H 180: 0.00 0.00 0.00; Ga 43: 1.05 1.08 0.20; O 177: -1.57 1.06 -1.54; O 110: 1.11 -1.80 1.24; O 94: -1.56 0.91 1.71; Ga 56: 0.61 -2.48 -0.41; Ga 16: -2.28 1.38 0.10; O 175: -1.24 -2.46 -0.62; In 2: -1.41 -0.99 -2.24; O 129: 2.77 0.44 0.36; O 111: 0.77 -1.75 -2.10; O 98: 1.47 1.94 -1.52; O 134: 0.65 2.76 0.91; Ga 61: -0.19 1.95 -2.44; Ga 58: 2.96 -1.35 1.13; O 149: -0.11 0.29 -3.51; O 174: 0.99 1.45 3.21; Ga 33: -0.78 1.96 3.01; Ga 55: 0.96 -1.37 3.29; O 119: -3.18 -1.46 1.42; In 3: 3.37 0.90 -1.69; Ga 17: 1.38 -0.79 -3.54; Ga 52: -2.57 -2.90 0.51; O 87: -0.89 -1.87 3.37; O 139: -3.43 -1.31 -1.54", "about_this_form": ["This form came from a search for H on metal, which usually isn't the lowest at this charge: in r²SCAN a hydroxyl beside a metal–metal bond is often lower.", "The film doesn't go back once this defect is undone, so its changes include a lasting rearrangement."], "atoms": [{"line": "O 1s of atom 110", "is": "the most changed O within 4 Å", "neighbours_(and_how_many_O_each_metal_has)": "Ga at 1.85 Å (4 O), Ga at 1.91 Å (5 O), Ga at 2.10 Å (5 O)", "from_the_defect_Å": 2.45, "in_the_perfect_film": "Ga at 1.88 Å (4 O), Ga at 1.98 Å (5 O), Ga at 2.18 Å (5 O)", "moved_from_there_Å": 1.01, "initial-state_shift_in_r²SCAN_eV": -0.55, "of_which_the_change_from_the_perfect_film_eV": -0.53, "shift_with_the_hole_eV": {"r²SCAN": -0.66, "LAK": -0.66, "HSE06": -0.68}}, {"line": "Ga 2p of atom 43", "is": "the nearest metal to an H on metal", "neighbours": "O at 1.85, 1.86 and 1.97 Å; H at 1.52 Å; nearest metal Ga at 2.99 Å", "from_the_defect_Å": 1.52, "in_the_perfect_film": "O at 1.87, 1.87, 1.88 and 1.90 Å; nearest metal Ga at 2.88 Å", "moved_from_there_Å": 0.31, "initial-state_shift_in_r²SCAN_eV": -0.2, "of_which_the_change_from_the_perfect_film_eV": -0.34, "shift_with_the_hole_eV": {"r²SCAN": -0.38, "LAK": -0.35, "HSE06": -0.43}}], "other_atoms_within_4_Å": {"columns": "the atom (and its neighbours), its distance from the defect in Å, its initial-state shift in r²SCAN, and the change in that from the perfect film, in eV", "rows": ["O 177 (InGa2) 2.44 -0.04 0.00", "O 94 (InGa2) 2.48 -0.18 0.06", "Ga 56 (4 O, was 5 O) 2.58 -0.22 0.20", "Ga 16 (4 O) 2.67 -0.19 0.03", "O 175 (InGa2) 2.82 -0.19 0.31", "In 2 (6 O) 2.83 0.04 0.24", "O 129 (InGa2) 2.83 -0.26 0.12", "O 111 (InGa2) 2.84 -0.22 0.24", "O 98 (InGa3, was InGa2) 2.87 0.12 0.17", "O 134 (InGa2) 2.98 -0.21 -0.40", "Ga 61 (5 O) 3.12 -0.09 0.10", "Ga 58 (5 O) 3.45 -0.62 -0.11", "O 149 (InGa2) 3.52 -0.46 0.19", "O 174 (InGa2, was InGa3) 3.66 -0.13 -0.25", "Ga 33 (4 O) 3.67 -0.28 0.03", "Ga 55 (5 O) 3.69 -0.17 -0.04", "O 119 (InGa2) 3.78 -0.20 0.04", "In 3 (5 O) 3.88 0.01 0.04", "Ga 17 (4 O) 3.88 0.00 0.23", "Ga 52 (4 O) 3.91 0.16 0.03", "O 87 (InGa3, was InGa2) 3.96 0.22 0.31", "O 139 (InGa2) 3.99 -0.49 -0.20"]}, "initial-state_shifts_in_r²SCAN_of_the_cell's_108_O": {"mean_change_from_the_perfect_film_of_the_13_within_4_Å_eV": 0.0, "greatest_eV": {"here": 1.08, "at_the_same_sites_in_the_perfect_film": 1.01}, "number_over_+0.8_eV": {"here": 4, "at_the_same_sites_in_the_perfect_film": 3}}, "rough_addition_to_the_shifts_beside_the_defect_if_it_were_alone,_with_no_background_or_free_carriers,_as_a_point_charge_in_the_film's_calculated_static_permittivity_eV": -0.22, "mean_seconds_for_one_hole_on_16_vCPUs,_with_the_last_two_starting_from_r²SCAN's_orbitals": {"the start in PBEsol": 344, "r²SCAN": 488, "LAK": 584, "HSE06": 3424}, "run_times": ["r²SCAN ground state, with core levels and field gradients, in VASP, 2 runs (180 to 181 atoms): 686 to 879 s each on 16 vCPUs (AMD EPYC, Intel Xeon).", "single points with a core hole in r²SCAN, then LAK, then HSE06, in VASP, 2 runs (181 atoms): 4,246 to 5,437 s each on 16 vCPUs (AMD EPYC).", "LAK ground state, with core levels and field gradients, in VASP (181 atoms): 733 s on 16 vCPUs (AMD EPYC).", "HSE06 ground state, with core levels and field gradients, in VASP (181 atoms): 5,139 s on 16 vCPUs (AMD EPYC)."]}